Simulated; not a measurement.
{"formula": "CsCrGe2Cl8", "space_group": "P-3", "property": "magnetic ground state among collinear orders", "method": {"name": "r²SCAN+U+rVV10 (U = 1 eV on Cr)", "program": "dft", "known_error": "On oxides and halides with a U in our tests, it told rightly whether a magnet has a net moment or is an antiferromagnet in 158 of 184, missed measured ordered moments by 0.3 μB on average, and gave an order to 10 of 11 that really have none. Its competing phases and elements may have used any of our builds. Put on one zero, their energies agreed within 0.13 meV per atom in nine of ten, but about one magnetic run in fifty ended in another state."}, "notes": ["The moments are spins alone, and a site's is that within a sphere whose radius is about 0.4 of its atom's shortest bond.", "In our tests on five chlorides and bromides, the gap in r²SCAN with a U was up to 1.5 eV too narrow."], "caution": "Some of these results are doubtful; see the notes after them.", "values": {"magnetic_order": "ferromagnetic", "kind_of_order_is_decided_in_this_method": false, "net_moment_μB_per_formula_unit": 3.0, "magnetisation_T": 0.11, "site_moments_μB": {"Cr": 2.72}, "list_of_orders": [{"order": "spins opposed in 2/3 of the Cr–Cr pairs at 6.53 Å and none at 8.63 Å", "energy_meV_per_magnetic_atom": -0.2}, {"order": "spins opposed in 2/3 of the Cr–Cr pairs at 6.53 Å and all at 8.63 Å", "energy_meV_per_magnetic_atom": -0.2}, {"order": "spins opposed in none of the Cr–Cr pairs at 6.53 Å and all at 8.63 Å", "energy_meV_per_magnetic_atom": 0.0}, {"order": "parallel spins", "energy_meV_per_magnetic_atom": 0}]}, "structure": {"cell": {"a": 6.53, "c": 8.628}, "sites": [["Cs", "1a", 0, 0, 0], ["Cr", "1b", 0, 0, 0.5], ["Ge", "2d", "1/3", "2/3", 0.344], ["Cl", "2d", "1/3", "2/3", 0.0811], ["Cl", "6g", 0.0725, 0.3228, 0.6587]], "relaxed_in": "r²SCAN+U+rVV10 (U = 1 eV on Cr)", "starting_structure": "a calculated one from the Alexandria database"}, "ground_state": {"method": "r²SCAN+U+rVV10", "program": "dft", "energy_above_hull_meV_per_atom": 35}, "notes_on_the_results": {"notes": ["By their coarse meshes of k-points, the list's energies can be several meV off.", "The lowest orders that were compared lie within 1 meV per magnetic atom of each other, so in this method the crystal would order only below about 10 K, if at all, unless other pairs of spins couple more strongly.", "The magnetic order is undecided, since the lowest states are too close to rank with confidence. One of them has opposed spins and no net moment, and the values are for another.", "No state is clearly lower than this one, of those found from five collinear starts. The list's distances and energies, per Cr, are from rougher runs with fewer k-points, on the structure relaxed from parallel spins. With the full k-points, and relaxed only where that promised a gain, the best other state lies 0.2 meV per Cr lower. That is so slight that parallel spins are shown by convention. The gap depends on the order: in r²SCAN+U+rVV10 and on the same k-points, another state, with opposed spins and no net moment, has a gap that is 0.11 eV wider. The list leaves out the state without moments, which lies at +3124."]}}